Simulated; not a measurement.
{"film": "amorphous Ga₂O₃", "defect": "one added H", "series": "Added H atoms in amorphous Ga₂O₃, from site to site", "method": "Plane-wave PAW DFT in our DFT code, at the one k-point (¼, ¼, ¼) and at the film's own fixed lattice. r²SCAN found the structures, with the middle of a smooth cutoff at 330 eV in the searches and then at 540 eV. HSE06, DD-PBE0 and HISS are single points at those structures, at 510 eV. DD-PBE0 has 1/ε∞ = 0.307 of exact exchange, by the film's calculated ε∞, and HISS is a double range-separated hybrid. An even number of electrons was relaxed without spin, and then tested for a lower magnetic state in r²SCAN, but in the hybrids only at saddles with a narrow gap. \"HSE06, relaxed\" is no single point, but has each structure converged again in HSE06. At each charge DFT relaxed starting structures about the site, and for a full shell that stayed there a learned potential proposed more. The lowest form at the site was taken, which needn't be the lowest in the cell. Where hops were searched, it then settled, step by step, into any lower minimum that it reaches with its electrons kept, either over less than 0.2 eV or, if that minimum is no hop away, by a way no higher than its lowest hop. Values are for the settled form unless they say otherwise. H was searched throughout one sphere, of radius 3.5 Å about an O, so its forms lie at different places. At +1 it's a hydroxyl. At −1 it was searched as H⁻ on metal, and separately as a hydroxyl beside two electrons that metals trap within 4.2 Å of the H, and a level takes the lower of those in each method unless it says otherwise. That second search mostly began by drawing two metals together as the O between them made way. It had no learned potential, hops or settling, so how fast its form arises is unknown, and charge 0 wasn't started from it. A formation energy has the Fermi level at the conduction edge, counts O from ½O₂ and H from ½H₂ at rest, and has Kumagai and Oba's correction for a charge's images. A level (q/q′) is the Fermi level at which those charges tie. Levels are counted from the same method's conduction edge in the perfect cell, with its atoms at rest, so a negative one is in the gap and a positive one in the band. That edge is at Γ, from a 2×2×2 mesh. Electrons that spread over more than a quarter of the atoms are the band's, and give no value. Atoms' shares and charges, lengths and harmonic wavenumbers are r²SCAN's. A free energy adds the ideal gas and three modes for each atom that comes or goes, and no other change in the film's vibrations or edges. To see whether the glass itself had relaxed, each full shell's form was undone, with any missing O put back in the best of up to 25 holes. A form one hop away wasn't, and may include such a gain. It's the end of one of the lowest few hops, and others may end lower. In, Ga and Zn count as bonded to O within 2.65, 2.35 and 2.5 Å, and to H within 2.45, 2.2 and 2.25. A bond to O is broken or made if it passes that by 0.15 Å on both sides. Coordinates are in Å from the O, the vacant site, the H or the middle of two H.", "film's_making": "The film is modelled by 8 cubic, periodic and stoichiometric cells of 180 atoms, with no surface and no hydrogen of their own. A learned potential cooled each from a melt, at 10 K/ps from 1,900 to 700 K, at no pressure. r²SCAN relaxed the cells to zero pressure, though a cube keeps a shear stress of about 1 GPa, and aged them: it put a vacancy (neutral, and +2) or a proton at each O, or a hydride beside each metal atom, relaxed, undid that and relaxed again, and kept any form that was over 0.04 eV lower with no O–O or metal–metal bond. A wider search can still find lower ones. A sputtered or ALD film isn't made so, and its structure may differ.", "known_errors": "At 34 sites r²SCAN's search was repeated with twice the effort and another seed. Of their 60 forms, 49 kept their energy within 0.05 eV. Seven came out lower, by up to 0.4 eV (about 30% of r²SCAN's gap), and four higher, by up to 0.75. Forms in five compositions were relaxed again in cells eight times as large, in r²SCAN at the lower cutoff and with no new search. Some bare vacancies then gave their electrons to the band, and fell by 0.4 to 1.5 eV (30% of r²SCAN's gap or more), so the small cell can hold forms that a film wouldn't. They were all three neutral ones whose filled level lay within 0.3 eV of the conduction edge, three of 13 from there to 0.7, and seven of nine at +1 within 0.6, but none of 13 deeper forms. With electrons kept at the defect, 39 levels moved by 0.05 eV (root mean square; 4% of that gap), and 81 formation energies by 0.06, but 20 others, in which more than five atoms move over 0.5 Å, by 0.18 (15%). At the same structures, 16 r²SCAN levels differed in VASP by 0.04 eV, and 40 formation energies by 0.07 (root mean squares; 3 and 5% of the gap). From each method's conduction edge, 29 levels lay on average 0.57 eV higher in r²SCAN than in the RPA with G₀W₀'s edge, and 0.40 higher in HSE06 (19 and 14% of G₀W₀'s gap). DD-PBE0's and HISS's differed from the RPA's by 2 and 5% of it (root mean squares), though their gaps are 17% wider. Those tests were made before the hydroxyl was searched at −1. With about twice the starts its energy stayed within 0.05 eV at 17 of 24 sites, fell at six, by up to 0.3 eV (about 25% of r²SCAN's gap), and rose at one, by 0.4. A site then also starts from the whole cell's other minima, which lowered about one in eight, by a median of 0.3 eV and up to 1.2. Others may be missed by as much. In cells eight times as large, 20 forms with two electrons trapped beside one H were relaxed again too. Five of the nine whose filled level lay over r²SCAN's conduction edge or within 0.3 eV of it gave them to the band, but none of 11 deeper ones. With their electrons kept, their levels moved by 0.05 eV (root mean square; 3% of r²SCAN's gap). With the hydroxyl, 13 r²SCAN levels differed in VASP by 0.02 eV (2% of the gap), and 11 lay on average 0.57 eV over the RPA's, HSE06's 0.36 over, DD-PBE0's 0.04 under and HISS's 0.06 over (19, 12, 1 and 2% of G₀W₀'s gap). The correction for images puts its whole charge at the H, which by a model of two point charges lowers its level by about 0.02 eV.", "lab_check": "We found no measured thermodynamic level or formation energy of this defect in an amorphous film, so those and their trends with composition are unchecked. r²SCAN and HSE06 make H a shallow donor in crystalline ZnO, In₂O₃ and β-Ga₂O₃, as H or muonium is observed to be, while DD-PBE0 and HISS put its (+1/−1) level 0.3 eV under β-Ga₂O₃'s conduction edge. In dense amorphous InGaZnO₄ each method makes the lowest H⁺ stabler than the lowest H⁻ up to the conduction edge, in all eight cells, and in HSE06 no neutral atom was stable at any of 58 sites, as measured carriers and muons imply. A hydroxyl beside two trapped electrons, which was searched after that check, is stabler than the cell's lowest H⁺ at the edge in one of them in DD-PBE0 and HISS, and in none in r²SCAN or HSE06. With no bar set, H⁻'s filled level there (at the 50 or so sites where it stood out from the valence band) was on average 27% shallower in HSE06 than a measured state that grows with H but may be OH's, and 3 to 6% deeper in HISS and DD-PBE0. Five of hydrogen's harmonic wavenumbers in crystalline ZnO and In₂O₃ were 5.3% from measured ones in r²SCAN (root mean square, with the stretches' anharmonicity taken out), which just misses our bar of 5%. HSE06's gap of amorphous InGaZnO₄ is 21% under measured ones, and DD-PBE0's and HISS's are 8 to 9% over.", "cell": {"atoms": "Ga72 O108", "side_Å": 12.96, "film's_density_g/cm³": 5.26}, "site": "cell 8, site 121, an O that was chosen at random, apart from its cell's others", "cell's_gap_eV": {"r²SCAN": 2.52, "HSE06": 3.67, "DD-PBE0": 4.97, "HISS": 4.71, "HSE06, relaxed": 3.71}, "calculated_static_permittivity_in_the_correction": 11.1, "charges": [{"charge": "+1", "starting_structures": "64, of which 17 went to another place or bonding", "hydrogen_is": "a hydroxyl", "hydrogen": [{"nearest_O_Å": 0.982, "next_O_Å": 1.86, "between_those_O_Å": 2.82, "nearest_O's_metals": "Ga at 1.88 Å (4 O), Ga at 1.96 Å (5 O)", "Bader_charge_e": 0.63}], "from_the_chosen_site_Å": 2.98, "film's_change": {"furthest_move": "O by 0.68 Å", "move_over_0.5_Å": "1 O", "bonds_broken": "2 Ga–O"}, "atoms_within_3.5_Å_xyz": "H 0.00 0.00 0.00; O -0.32 0.92 -0.14; O 0.10 -1.80 0.47; Ga -1.91 0.87 -1.30; O 1.50 -0.19 -1.95; Ga 0.89 2.34 0.05; O -1.24 -0.15 2.28; Ga 0.12 -1.40 2.28; O -0.84 -0.02 -2.72; Ga 0.33 -1.64 -2.39; Ga -2.75 -0.55 1.26; O 2.91 -1.09 0.24; Ga 1.78 -2.56 0.13; O -3.09 -0.29 -0.51; O 1.64 -0.39 2.73; Ga 0.61 1.27 -2.90; O -1.08 -2.67 -1.77; O 0.97 2.76 -1.77; Ga -1.31 -3.24 0.01", "H's_wavenumbers_cm⁻¹": [3391, 1172, 672], "formation_energy_eV": {"r²SCAN": -0.29, "HSE06": 0.0, "DD-PBE0": 0.56, "HISS": 0.4, "HSE06, relaxed": 0.03}, "of_which_the_images'_correction_in_r²SCAN_eV": 0.14, "to_add_for_a_free_energy_eV": {"for its H, against 0.05 bar of H₂": {"100 °C": 0.44}}}, {"charge": "0", "searched_without": "any start from the hydroxyl beside trapped electrons, which with one electron may be a form too, and the lowest", "starting_structures": "2, of which 2 gave electrons to the conduction band", "no_form": "r²SCAN found none here, and the hybrids weren't tried."}, {"charge": "−1", "searched_as": "H⁻ on metal", "starting_structures": "45, of which 16 went to another place or bonding and 2 gave electrons to the conduction band", "hydrogen_is": "H on metal", "hydrogen": [{"nearest_O_Å": 2.381, "its_metals": "Ga at 1.63 Å (4 O), Ga at 1.78 Å (4 O)", "Bader_charge_e": -0.48}], "from_the_chosen_site_Å": 3.38, "film's_change": {"furthest_move": "O by 1.70 Å", "move_over_0.5_Å": "6 O and 1 Ga", "bonds_broken": "3 Ga–O", "bonds_made": "4 Ga–O"}, "atoms_within_3.5_Å_xyz": "H 0.00 0.00 0.00; Ga -1.24 0.85 -0.64; Ga 0.19 -0.35 1.74; O 0.00 2.36 -0.29; O 0.55 -2.04 1.18; O 1.29 -1.21 -1.78; O -2.48 -0.53 -0.09; O 1.28 1.19 1.90; O -1.53 0.37 2.16; Ga 0.95 -2.55 -0.48; O -1.22 0.19 -2.50; Ga 1.72 2.33 0.42; Ga 2.71 -0.19 -1.25; O 2.31 1.53 -1.27; Ga 0.29 -0.54 -3.22; O 3.32 -0.40 0.55; Ga -2.79 -1.05 1.69; O -2.45 2.23 -1.00", "H's_wavenumbers_cm⁻¹": [1733, 1068, 906], "highest_filled_Kohn–Sham_level_with_over_8%_on_H,_where_near_or_over_the_valence_edge_eV": {"r²SCAN": -1.95, "HSE06": -2.92, "DD-PBE0": -4.15, "HISS": -3.79, "HSE06, relaxed": -2.88}, "formation_energy_eV": {"r²SCAN": 0.97, "HSE06": 0.87, "DD-PBE0": 0.38, "HISS": 0.65, "HSE06, relaxed": 0.82}, "of_which_the_images'_correction_in_r²SCAN_eV": 0.12}, {"charge": "−1", "searched_as": "a hydroxyl beside two trapped electrons", "starting_structures": "87, of which 19 went to another place or bonding and 4 trapped their charge elsewhere in the film. The structure given was relaxed from a minimum of another search in this cell", "hydrogen_is": "a hydroxyl", "hydrogen": [{"nearest_O_Å": 0.97, "next_O_Å": 2.19, "between_those_O_Å": 2.68, "nearest_O's_metals": "Ga at 2.04 Å (5 O), Ga at 2.08 Å (6 O)", "Bader_charge_e": 0.59}], "trapped_electrons": {"of_the_highest_filled_level": "Ga with 4 O has 21% (and gains 0.65 e), Ga with 3 O has 20% (and gains 0.59 e)", "closest_of_those_metals": "Ga–Ga at 2.36 Å, against 3.08 in the perfect film"}, "from_the_chosen_site_Å": 1.38, "film's_change": {"furthest_move": "O by 2.28 Å", "move_over_0.5_Å": "2 O and 2 Ga", "bonds_broken": "3 Ga–O", "bonds_made": "4 Ga–O"}, "atoms_within_3.5_Å_xyz": "H 0.00 0.00 0.00; O 0.69 0.62 -0.28; O 0.91 -1.89 0.64; Ga 2.23 -0.69 0.05; O -1.28 0.91 1.93; Ga -0.23 1.76 -1.75; Ga -0.20 2.24 1.22; O -1.35 2.22 -0.26; O -0.71 0.01 -2.57; O 2.15 -1.13 -1.81; Ga 0.48 -1.43 -2.65; Ga -2.85 1.17 0.25; O 1.55 2.53 1.57; O -2.60 -1.81 -1.22; O 3.27 0.84 0.43; Ga 0.50 -2.31 2.45; O -0.33 -2.87 -1.86; Ga 0.11 -3.48 -0.11", "H's_wavenumbers_cm⁻¹": [3664, 959, 648], "trapped_electrons'_Kohn–Sham_level_eV": {"r²SCAN": -1.34, "HSE06": -2.12, "DD-PBE0": -3.29, "HISS": -2.85, "HSE06, relaxed": -2.14}, "formation_energy_eV": {"r²SCAN": 0.63, "HSE06": 0.45, "DD-PBE0": -0.04, "HISS": 0.23, "HSE06, relaxed": 0.42}, "of_which_the_images'_correction_in_r²SCAN_eV": 0.09, "to_add_for_a_free_energy_eV": {"for its H, against 0.05 bar of H₂": {"100 °C": 0.44}}, "relaxed_at_+1,_in_r²SCAN_at_the_lower_cutoff": {"over_the_form_given_at_+1_eV": 1.67, "film's_furthest_atom_from_its_first_place_Å": 1.3}}], "level_(+1/−1)_from_the_conduction_edge_eV": {"r²SCAN": 0.46, "HSE06": 0.22, "DD-PBE0": -0.3, "HISS": -0.09, "HSE06, relaxed": 0.2}, "that_level_with_each_form_at_−1_eV": {"searched as H⁻ on metal": {"r²SCAN": 0.63, "HSE06": 0.43, "DD-PBE0": -0.09, "HISS": 0.12, "HSE06, relaxed": 0.4}, "searched as a hydroxyl beside two trapped electrons": {"r²SCAN": 0.46, "HSE06": 0.22, "DD-PBE0": -0.3, "HISS": -0.09, "HSE06, relaxed": 0.2}}, "stable_charge_at_the_conduction_edge,_before_any_hop": {"r²SCAN": "+1", "HSE06": "+1", "DD-PBE0": "−1", "HISS": "−1", "HSE06, relaxed": "+1"}, "those_methods_agree_on_it": false, "notes": ["In the second form at −1, a start whose charge was trapped further off, and so doesn't count as this defect's, lay 0.2 eV lower in the search.", "In the second form at −1, the film doesn't go back once the defect is undone, but in r²SCAN stays 0.93 eV over where it began."], "note_on_the_runs": "A run of rough relaxations has up to four, with the time of all and the steps of the longest.", "run_times": ["rough r²SCAN relaxations of a search, in our DFT code, 34 runs (180 to 181 atoms): 46 to 751 s each on 8 vCPUs (AMD EPYC, Intel Xeon).", "relaxations with a learned potential, and not DFT, 2 runs (181 atoms): 7 to 8 s each on one shared H100.", "r²SCAN relaxation and single point, in our DFT code, 6 runs (180 to 181 atoms): 163 to 284 s each on 8 vCPUs (AMD EPYC).", "single points in HSE06, DD-PBE0, HISS, with the search for lower states, in our DFT code, 3 runs (180 to 181 atoms): 50 to 54 s each on one H200.", "HSE06 relaxation and single point, in our DFT code, 3 runs (180 to 181 atoms): 22 to 30 s each on one H200.", "r²SCAN force constants by finite differences, in our DFT code, 3 runs (181 atoms): 281 to 546 s each on 8 vCPUs (AMD EPYC, Intel Xeon).", "the molecule H₂ in each method, in our DFT code (2 atoms): 47 s on one H200.", "rough r²SCAN relaxations of a search, in our DFT code, 25 runs (180 to 181 atoms): 236 to 2,539 s each on 4 vCPUs (AMD EPYC, Intel Xeon).", "single points in HSE06, DD-PBE0, HISS, with the search for lower states, in our DFT code (181 atoms): 45 s on one H100.", "HSE06 relaxation and single point, in our DFT code (181 atoms): 24 s on one H100.", "single points in r²SCAN, HSE06, DD-PBE0, HISS, with the search for lower states, in our DFT code (180 atoms): 123 s on one H200.", "single points in HSE06, with the search for lower states, in our DFT code (180 atoms): 40 s on one H200."]}